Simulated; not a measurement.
{"formula": "ScHfCu4", "space_group": "F-43m", "property": "relaxed structure and formation energy", "method": {"name": "r²SCAN", "program": "dft", "known_error": "On alloys and other crystals with few anions or none in our tests, it missed measured formation enthalpies by 0.05 eV per atom and volumes by 1.5% on average. Its competing phases and elements may have used any of our builds. Put on one zero, their energies agreed within 0.13 meV per atom in nine of ten, but about one magnetic run in fifty ended in another state."}, "notes": ["A learned potential took the relaxation's first steps, and DFT finished it. No distortion of lower symmetry was looked for, except any that an order of spins or orbitals brings, so the crystal may be unstable against one.", "The values with spin–orbit coupling rest on a further run, with no atom moved. All the others leave it out.", "The hull is built from a list of measured and predicted phases of these elements, in the same method. Most of those were relaxed by a learned potential and then loosely by DFT, which in a few left the potential's cell as it was.", "In our tests the cohesive energies of 22 transition metals missed by 0.4 eV per atom on average, and a compound carries its elements' errors in proportion.", "The states at the Fermi level are averaged over about 0.1 eV.", "The formation energy is relative to hcp Sc (ferromagnetic in r²SCAN, unlike the real metal; the moments lower that metal by about 40 meV per Sc atom), hcp Hf and fcc Cu."], "caution": "Some of these results are doubtful; see the notes after them.", "structure": {"cell": {"a": 7.059}, "sites": [["Sc", "4a", 0, 0, 0], ["Hf", "4c", 0.25, 0.25, 0.25], ["Cu", "16e", 0.625, 0.625, 0.625]], "relaxed_in": "r²SCAN", "before_relaxation": {"source": "a calculated one from the Alexandria database", "space_group": "F-43m", "cell": {"a": 7.123}, "sites": [["Sc", "4a", 0, 0, 0], ["Hf", "4c", 0.25, 0.25, 0.25], ["Cu", "16e", 0.6249, 0.6249, 0.6249]]}}, "values": {"formation_energy_eV_per_atom": -0.128, "energy_above_hull_meV_per_atom": 87, "cohesive_energy_eV_per_atom": 4.46, "band_gap_eV": 0.0, "states_at_fermi_level_per_eV_per_atom": 0.71, "unenhanced_sommerfeld_coefficient_mJ_per_K2_per_mol_of_atoms": 1.67, "density_g_per_cm3": 9.02, "volume_Å3_per_atom": 14.65, "magnetic_order": "none", "formation_energy_with_spin_orbit_eV_per_atom": -0.131, "band_gap_with_spin_orbit_eV": 0.0, "states_at_fermi_level_with_spin_orbit_per_eV_per_atom": 0.7, "dimensions_of_bonding": 3, "is_polar": false, "nearest_neighbours_Å": {"Cu–Cu": 2.5, "Hf–Cu": 2.93, "Sc–Cu": 2.93}, "neighbours": {"Sc": "12 Cu at 2.93 Å and 4 Hf at 3.06 Å", "Hf": "12 Cu at 2.93 Å and 4 Sc at 3.06 Å", "Cu": "6 Cu at 2.50 Å, 3 Hf at 2.93 Å and 3 Sc at 2.93 Å [icosahedron]"}, "lowest_mixture_of_other_formulas": [{"formula": "Hf7Cu10", "space_group": "Cmce", "share_of_atoms": 0.405, "formation_energy_eV_per_atom": -0.19, "structure_is_from": "the Materials Project"}, {"formula": "ScCu2", "space_group": "I4/mmm", "share_of_atoms": 0.309, "formation_energy_eV_per_atom": -0.245, "structure_is_from": "the Materials Project"}, {"formula": "Sc2Cu7", "space_group": "C2/m", "share_of_atoms": 0.286, "formation_energy_eV_per_atom": -0.219, "structure_is_from": "our own calculations"}], "energy_above_that_mixture_meV_per_atom": 87}, "notes_on_the_results": {"notes": ["Another structure of this formula, one from OQMD in space group P4/mmm, lies 70 meV per atom below the crystal. That structure has a formation energy of −0.198 eV per atom and 14.8 Å³ per atom, and is listed with 6 atoms in its primitive cell. On its own mesh of k-points, that structure's gap is zero in r²SCAN.", "No lower state came from starting with parallel or opposed spins."]}, "run_times": {"relaxation_and_ground_state": ["The learned potential PET-MAD, first guess at the structure, which DFT may not use (6 atoms): 10 s on 4 vCPUs (AMD EPYC).", "r²SCAN single point, 10 runs: from 6 s (6 atoms, 7×7×7 k-mesh, light settings) to 43 s (12 atoms, 256 k-points, spin-polarised, light settings) on 4 vCPUs (Intel Xeon), summing to 2.5 min.", "r²SCAN relaxation (6 atoms, 432 k-points, 5 steps): 13 s on 4 vCPUs (Intel Xeon).", "r²SCAN single point with band energies (6 atoms, 8×8×8 k-mesh, bands at 96 k-points): 18 s on 4 vCPUs (Intel Xeon).", "r²SCAN single point with density of states (6 atoms, 6×6×6 k-mesh, 12×12×12 k-mesh for the density of states): 13 s on 4 vCPUs (Intel Xeon).", "r²SCAN+SOC single point with density of states (6 atoms, 6×6×6 k-mesh, 12×12×12 k-mesh for the density of states): 13 s on 16 vCPUs (Intel Xeon).", "Together these used 17 vCPU-minutes."]}}